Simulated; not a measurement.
{"series": "Loss of I from NbIZ4 as a radical, in the gas", "what_changes": "the ligand Z, which stays", "about": "These values are gathered from the members' own records, and the series may have further members that aren't given here. A pair of members is compared in the methods that have both. The methods disagree on it if two put it in opposite orders, each by more than any stated margin, and it's otherwise too close to tell if one is within that margin. Signs are counted likewise. A percentage is null where the mean size is within the margin. Agreement between methods doesn't show that they're right.", "quantities": [{"quantity": "the reaction's enthalpy at 298 K, in kJ/mol", "methods_and_checks": ["Single points, in Gaussian bases, on PBE0-D3(BJ) structures, with shared vibrational and spin–orbit terms. CCSD(T) is in a triple-zeta basis, with MP2's correction to quadruple zeta. A member may never have been made. The check that follows covers only the members that are marked as within it. On 30 measured transition metals' bond enthalpies (nearly all to F, Cl or methyl, and none of them to Zr or Hf), ωB97M-V is off by a mean of 18 kJ/mol (4.8%), and passes the marks that were set beforehand."], "members": [{"member": "NbF4I (Z = F)", "ωB97M-V": 184.1, "PBE0-D3(BJ)": 205.3, "r²SCAN-D4": 228.2, "ωB97M(2)": 209.4, "CCSD(T)": 205.2}, {"member": "NbCl4I (Z = Cl)", "note": "ωB97M-V's reaction energy is 32 kJ/mol below CCSD(T)'s 175 (both electronic), so the main value is unsure.", "ωB97M-V": 111.6, "PBE0-D3(BJ)": 143.5, "r²SCAN-D4": 159.6, "ωB97M(2)": 147.2, "CCSD(T)": 143.5}, {"member": "NbI5 (Z = I)", "note": "ωB97M-V's reaction energy is 37 kJ/mol below CCSD(T)'s 159 (both electronic), so the main value is unsure.", "ωB97M-V": 93.6, "PBE0-D3(BJ)": 133.0, "r²SCAN-D4": 139.8, "ωB97M(2)": 138.0, "CCSD(T)": 131.1}], "agreement": {"margin": 4.0, "all methods": {"on_each_member's_sign": {"agree": 3, "disagree": 0}, "on_each_pair's_order": {"agree": 3, "disagree": 0}}, "PBE0-D3(BJ) against ωB97M-V": {"on_each_member's_sign": {"agree": 3, "disagree": 0}, "on_each_pair's_order": {"agree": 3, "disagree": 0}, "mean_difference": 30.8, "mean_absolute_difference_as_percent_of_the_mean_size": 23.8, "mean_absolute_difference_in_changes_between_members_as_percent_of_their_mean_size": 20.1}, "r²SCAN-D4 against ωB97M-V": {"on_each_member's_sign": {"agree": 3, "disagree": 0}, "on_each_pair's_order": {"agree": 3, "disagree": 0}, "mean_difference": 46.1, "mean_absolute_difference_as_percent_of_the_mean_size": 35.5, "mean_absolute_difference_in_changes_between_members_as_percent_of_their_mean_size": 4.3}, "ωB97M(2) against ωB97M-V": {"on_each_member's_sign": {"agree": 3, "disagree": 0}, "on_each_pair's_order": {"agree": 3, "disagree": 0}, "mean_difference": 35.1, "mean_absolute_difference_as_percent_of_the_mean_size": 27.0, "mean_absolute_difference_in_changes_between_members_as_percent_of_their_mean_size": 21.1}, "CCSD(T) against ωB97M-V": {"on_each_member's_sign": {"agree": 3, "disagree": 0}, "on_each_pair's_order": {"agree": 3, "disagree": 0}, "mean_difference": 30.2, "mean_absolute_difference_as_percent_of_the_mean_size": 23.2, "mean_absolute_difference_in_changes_between_members_as_percent_of_their_mean_size": 18.1}}}, {"quantity": "the length of the bond that breaks, in Å", "methods_and_checks": ["Relaxed in PBE0-D3(BJ), in the DFT code. On 33 measured gas-phase bond lengths, PBE0-D3(BJ) is off by a mean of 0.009 Å (0.5%), and passes the marks that were set beforehand."], "members": [{"member": "NbF4I (Z = F)", "PBE0-D3(BJ)": 2.62}, {"member": "NbCl4I (Z = Cl)", "PBE0-D3(BJ)": 2.635}, {"member": "NbI5 (Z = I)", "PBE0-D3(BJ)": 2.694}]}]}